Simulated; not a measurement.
{"formula": "Ag2PbIrCl8", "space_group": "P2/m", "property": "electric field gradients and quadrupole couplings", "method": {"name": "r²SCAN+rVV10", "program": "dft", "known_error": "These runs use the DFT code's usual PAW data, as the ground state did."}, "notes": ["The gradients are for atoms at rest. Vzz is the tensor's principal value of largest size. A coupling is the size of eQVzz/h, for the isotope's tabulated quadrupole moment Q (Stone, IAEA, INDC(NDS)-0833, 2021). A site's number counts its element's sites in the structure's order.", "Spin–orbit coupling is left out, which can move the gradients at and beside Pb and Ir. In our tests it moved some heavy elements' by next to nothing, and Bi's in Bi₂Se₃ by over half.", "We haven't compared a gradient at Pb with measurement, so the known error doesn't cover it.", "The gradients are those of the magnetic state, whose order, uneven filling of the orbitals or slight distortion can give a site a gradient or an asymmetry that the structure's symmetry forbids. Where it makes a site's atoms differ, the largest is given. An NQR line leaves out the hyperfine field of that order, which would split it.", "The gradient at Ir depends on how its open d shell is filled, which spin–orbit coupling, left out here, can change. In our tests on four salts of Fe with nearly degenerate d orbitals, the splittings were mostly 1.6 to 3 times too large.", "The remaining notes are on the crystal's structure and ground state.", "Without a U, r²SCAN+rVV10 can turn an insulating oxide or halide with moments into a metal.", "r²SCAN+rVV10 can give a metal moments that are too large, or that the real one lacks, and can choose the wrong order."], "caution": "Some of these results are doubtful; see the notes after them.", "values": {"sites": {"Ag": {"Vzz_1e21_V_per_m2": -1.89, "asymmetry": 0.54}, "Pb": {"Vzz_1e21_V_per_m2": 21.1, "asymmetry": 0.24}, "Ir": {"Vzz_1e21_V_per_m2": -3.95, "asymmetry": 0.16, "Vzz_axis": "towards a neighbouring Cl", "isotope": "191Ir", "quadrupole_coupling_size_MHz": 78.0, "highest_NQR_line_MHz": 39.2}, "Cl1": {"Vzz_1e21_V_per_m2": 3.21, "asymmetry": 0.92, "isotope": "35Cl", "quadrupole_coupling_size_MHz": 6.35, "highest_NQR_line_MHz": 3.59}, "Cl2": {"Vzz_1e21_V_per_m2": 15.2, "asymmetry": 0.45, "isotope": "35Cl", "quadrupole_coupling_size_MHz": 30.0, "highest_NQR_line_MHz": 15.5}, "Cl3": {"Vzz_1e21_V_per_m2": 17.5, "asymmetry": 0.29, "isotope": "35Cl", "quadrupole_coupling_size_MHz": 34.5, "highest_NQR_line_MHz": 17.5}}}, "structure": {"cell": {"a": 5.891, "b": 7.994, "c": 6.649, "beta": 112.76}, "sites": [["Ag", "2i", 0, 0.2467, 0], ["Pb", "1c", 0, 0, 0.5], ["Ir", "1f", 0, 0.5, 0.5], ["Cl", "2m", 0.2748, 0, 0.2248], ["Cl", "2n", 0.2141, 0.5, 0.2723], ["Cl", "4o", 0.2646, 0.2959, 0.7231]], "relaxed_in": "r²SCAN+rVV10", "starting_structure": "a calculated one from the Alexandria database"}, "ground_state": {"method": "r²SCAN+rVV10", "program": "dft", "energy_above_hull_meV_per_atom": 36, "magnetic_order": "ferromagnetic", "kind_of_order_is_decided_in_this_method": false}, "notes_on_the_results": {"notes": ["By Löwdin's projections in the DFT code, Ir's d orbitals hold 7.55 electrons, and dxy + dx²−y² − (dxz + dyz)/2 − dz² is +0.01, with z along the axis of Vzz. These counts move charge from anions to cations, so they compare only between sites with like neighbours, and to about 0.03 electron. A positive imbalance makes Vzz more positive, but uneven p orbitals, which aren't counted, often outweigh it.", "The gradient at Ir is less sure than the known error says.", "At Ag, Pb, Cl1, Cl2 and Cl3, a coarser mesh of k-points may change the gradient by up to a quarter, or by 0.04 × 10²¹ V/m² where it is small.", "Where the asymmetry is near 1, Vzz's sign and axis say little.", "The remaining notes are on the crystal's structure and ground state.", "The magnetic order is undecided, since the lowest states are too close to rank with confidence.", "The ground state's Fermi level lies about 0.3 eV below a gap of about 1.7 eV, with 1 hole between them for every 12 atoms.", "Spin–orbit coupling takes the ground state's largest spin moment from 0.21 to 0.08 μB."]}, "run_times": {"this_property": ["r²SCAN+rVV10 single point with electric field gradients (12 atoms, 648 k-points, spin-polarised): 49 s on 16 vCPUs (Intel Xeon).", "r²SCAN+rVV10 single point with electric field gradients on a coarser k-mesh as a check (12 atoms, 350 k-points, spin-polarised): 48 s on 16 vCPUs (Intel Xeon).", "r²SCAN+rVV10 single point (12 atoms, 350 k-points, spin-polarised): 97 s on 16 vCPUs (Intel Xeon).", "Together these used 52 vCPU-minutes."]}}